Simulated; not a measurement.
{"formula": "Ca2AuIn", "space_group": "P4/mmm", "property": "plasma frequency and Fermi velocity", "method": {"name": "r²SCAN", "program": "The DFT code and BoltzTraP2 26.3.1", "known_error": "In our tests on 28 metals, its plasma frequencies missed the measured ones by 13% in the median and were mostly too high, most of all in the magnets Fe and FeSn, at 1.7 and 2.6 times the measured."}, "notes": ["BoltzTraP2 interpolated the bands from 192 irreducible k-points. The sums over the Fermi surface are at 300 K, without spin–orbit coupling. The plasma frequency is Drude's, unscreened. All electrons are taken to have one mean free path λ, which isn't calculated. Correlations that make electrons heavier are left out."], "structure": {"cell": {"a": 3.602, "c": 7.98}, "sites": [["Ca", "2g", 0, 0, 0.2258], ["Au", "1c", 0.5, 0.5, 0], ["In", "1d", 0.5, 0.5, 0.5]], "relaxed_in": "r²SCAN", "starting_structure": "a calculated one, made by putting other elements into a structure from the Materials Project or the Crystallography Open Database and relaxing it with the learned potential PET-OMat"}, "values": {"plasma_frequency_eV": 5.57, "rms_fermi_velocity_1e5_m_per_s": 7.39, "resistivity_times_mean_free_path_1e-16_ohm_m2": 13.4, "lowest_plasma_frequency_eV": 4.93, "highest_plasma_frequency_eV": 5.86, "resistivity_times_mean_free_path_along_best_axis_1e-16_ohm_m2": 12.7, "resistivity_times_mean_free_path_along_worst_axis_1e-16_ohm_m2": 14.9}, "ground_state": {"method": "r²SCAN", "program": "dft", "energy_above_hull_meV_per_atom": 30, "magnetic_order": "none"}, "notes_on_the_results": {"notes": ["The plasma frequency is 5.86 eV in the ab plane and 4.93 along c, with a root mean square of 5.57. On their own k-mesh, these sums have 0.56 states per eV and atom at the Fermi level.", "The resistivity times λ is 12.7 × 10⁻¹⁶ Ω m² in the ab plane and 14.9 along c, with a harmonic mean of 13.4."]}, "run_times": {"this_property": ["r²SCAN single point with band energies, 3 runs (4 atoms, 432 k-points): from 8 s (bands at 75 k-points) to 16 s (bands at 320 k-points) on 4 vCPUs (AMD EPYC), summing to 36 s.", "BoltzTraP2, band interpolation and Boltzmann transport, 2 runs (4 atoms, 5 bands): 10 s (75 irreducible k-points) and 10 s (192 irreducible k-points) on 4 vCPUs (AMD EPYC).", "Together these used 3.7 vCPU-minutes."]}}